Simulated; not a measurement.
{"material": "amorphous Al₄₇Si₃₅Ti₁₁Ba₇ oxide", "nominal_atomic_percent": {"Al": 17.44, "Ba": 2.6, "O": 62.89, "Si": 12.99, "Ti": 4.08}, "how_its_cells_were_made": "The learned potential PET-MAD-S 1.6 cooled 6 melts of about 100 atoms (starting temperature 4000 to 4200 K) at 88 to 92 K/ps, with its pressure corrected to DFT's, to 45% of their starting temperature, and then to 300 K in a few ps. VASP, in r²SCAN+rVV10 without spin, then relaxed each glass's atoms and volume at 0 K. Springs kept the hot anions from pairing. So fast a quench leaves more disorder than a real glass has, and the composition may really crystallise or unmix.", "cell": "Number 3 of 6. One cell's values scatter about the glass's.", "atoms_in_the_cell": {"Al": 16, "Ba": 3, "O": 61, "Si": 13, "Ti": 4}, "structure": {"method": "A learned potential's quench, last relaxed in r²SCAN+rVV10 by our DFT code.", "cubic_cell_side_angstrom": 10.798, "positions_angstrom": {"Al": [[5.33, 6.28, 2.3], [4.44, 8.68, 3.03], [7.71, 4.55, 0.9], [9.07, 0.32, 4.88], [5.21, 7.03, 8.57], [4.11, 9.11, 0.22], [7.95, 5.02, 8.61], [0.88, 1.8, 9.9], [4.09, 1.72, 10.33], [6.19, 0.6, 4.69], [4.38, 10.1, 8.4], [2.07, 2.23, 2.06], [6.5, 1.44, 7.9], [0.33, 2.43, 6.45], [4.26, 4.92, 6.28], [6.5, 8.22, 4.76]], "Ba": [[2.4, 10.78, 5.28], [0.02, 6.17, 6.97], [2.46, 5.95, 0.13]], "O": [[4.59, 5.72, 9.5], [7.72, 0.94, 3.77], [9.2, 6.38, 8.83], [2.98, 4.97, 5.18], [5.49, 2.08, 9.16], [5.62, 4.45, 5.3], [10.53, 8.55, 10.28], [2.73, 8.62, 3.6], [5.39, 7.3, 3.77], [9.38, 5.79, 4.42], [3.57, 1.61, 1.34], [3.35, 9.12, 7.28], [7.76, 10.46, 5.91], [4.57, 7.69, 1.4], [0.27, 9.65, 1.54], [4.77, 1.23, 3.75], [4.33, 10.05, 1.89], [10.31, 1.17, 5.68], [8.19, 8.06, 4.42], [8.18, 1.53, 8.28], [6.32, 1.92, 6.1], [6.83, 4.08, 7.51], [6.79, 5.57, 1.87], [0.1, 7.83, 4.35], [7.9, 7.97, 10.57], [9.44, 7.4, 2.17], [6.1, 1.09, 1.42], [2.16, 3.48, 3.19], [2.07, 7.47, 5.77], [4.03, 3.7, 7.61], [4.3, 6.6, 7.03], [7.07, 4.43, 10.05], [9.87, 1.23, 1.95], [4.27, 3.53, 10.73], [4.12, 10.74, 10.07], [1.46, 0.8, 2.89], [2.36, 8.68, 0.14], [10.65, 3.93, 5.7], [1.09, 0.11, 10.17], [2.07, 2.34, 6.5], [5.61, 9.72, 4.29], [6.16, 10.46, 7.92], [1.73, 6.14, 3.31], [2.6, 2.16, 9.22], [8.37, 8.89, 8.08], [6.91, 6.66, 8.49], [8.04, 2.85, 1.39], [8.13, 3.59, 5.1], [10.04, 3.56, 3.13], [4.81, 8.52, 9.38], [9.31, 3.96, 8.3], [3.98, 5.2, 2.54], [9.86, 2.19, 10.3], [1.11, 2.78, 0.68], [0.11, 2.04, 8.19], [3.94, 0.85, 7.39], [10.1, 10.21, 3.82], [6.36, 8.3, 6.5], [8.28, 10.12, 1.33], [2.03, 6.91, 8.32], [9.48, 4.76, 0.69]], "Si": [[7.22, 9.5, 7.11], [9.39, 2.43, 8.77], [6.76, 3.56, 5.95], [0.97, 9.47, 0.02], [2.8, 4.88, 3.59], [4.72, 0.81, 2.19], [0.04, 0.09, 2.58], [3.18, 2.26, 7.66], [2.91, 7.57, 7.17], [8.17, 7.59, 9.04], [9.44, 7.3, 3.78], [9.55, 4.17, 4.52], [1.69, 7.51, 4.17]], "Ti": [[10.01, 3.19, 1.3], [5.29, 4.04, 9.43], [9.21, 8.64, 0.86], [7.9, 1.04, 1.9]]}}, "density": {"method": "The volume that VASP's r²SCAN+rVV10 gave after the learned potential's quench.", "known_error": "It was 4% from the measured density (root mean square) in 45 oxide glasses and dense films.", "g_per_cm3": 3.13}, "thermal_conductivity": {"method": "Calculated by the harmonic theory of Allen and Feldman, in r²SCAN+rVV10 without spin, by our plane-wave PAW DFT code. That relaxed the cell's atoms again at its volume, to 0.003 eV/Å, and found its force constants by perturbation theory, at 500 eV and Γ. They were interpolated to 4×4×4 wavevectors, with the long-ranged forces of the Born charges. A mode's diffusivity sums its couplings to the others by the heat flux, and we gave that sum's delta function a Gaussian's standard deviation of 1.5 meV, which is four spacings of the lower half of the modes. The modes have Bose–Einstein statistics, and the structure is frozen at every temperature. Anharmonicity, the long free paths of sound waves, any electrons' heat and a film's interfaces are left out.", "known_error": "It usually reads low, and it failed its check on films. For about 55 bulk oxide glasses at room temperature, it gave a median 0.8 of the measured value, and 0.65 to 1.1 for eight in ten. About a quarter of those were measured as diffusivities, which we multiplied by our own heat capacities. For 19 oxide and nitride films the median was 0.8 too, but that range was 0.5 to 1.6, and it predicted the changes between one laboratory's films no better than assuming none. In–Zn and In–Ga–Zn oxides read 0.45 to 0.75, and no oxide of Hf or Zr could be checked. Other temperatures are nearly unchecked, and the cold values can be much lower still, as Si₃N₄'s was at 100 K.", "at_300_k_w_per_m_k": 0.959, "along_x_y_and_z_at_300_k_w_per_m_k": [0.918, 1.05, 0.91], "by_temperature_w_per_m_k": {"100 K": 0.423, "150 K": 0.626, "200 K": 0.773, "250 K": 0.88, "300 K": 0.959, "400 K": 1.06, "500 K": 1.13, "600 K": 1.17}}, "dielectric_response": {"method": "Perturbation theory in r²SCAN+rVV10 by our DFT code, on a shifted 2×2×2 mesh, with the ions' part from the harmonic modes at Γ. One soft mode can dominate that part in a cell.", "known_error": "These weren't themselves checked against measurements. In 356 oxide cells both constants were a median 2% above those of a method in VASP, whose static constant erred by about 25% against measured oxides. That one was 1.6 to 1.8 times too high for five of nine films with much La or Zr, and only 0.4 to 0.6 of the four highest measured constants, those of Nb₂O₅, SrTa₂O₆, LaLuO₃ and a bismuth borate.", "electronic_dielectric_constant": 2.78, "static_dielectric_constant": 7.96, "mean_born_charges_e": {"Al": 2.8, "Ba": 2.71, "O": -1.83, "Si": 3.24, "Ti": 4.1}}, "run_times": ["r²SCAN+rVV10 relaxation, perturbation theory with a field and Allen–Feldman sums in our DFT code (97 atoms): 408 s on 16 vCPUs (AMD EPYC)."]}